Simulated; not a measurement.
{"formula": "Ag4SnTe5", "space_group": "I4/m", "property": "orbital make-up of the electronic states", "method": {"name": "r²SCAN+rVV10, with Löwdin's projections of the states", "program": "our DFT code", "known_error": "In our tests on 61 crystals, our DFT code and VASP agreed within 0.05 eV on a centre and 1 point on a share nine times in ten, but another choice of orbitals often changes a share by 10 to 60% of itself, and typically moves a centre by 0.1 eV, or by 0.3 for an early metal's d and 0.7 for a metal's p."}, "notes": ["Our DFT code projects the states on free atoms' orbitals, made orthogonal by Löwdin's method, and our own script averages over energy, so counts and shares are approximate.", "A shell's centre is the mean energy of the middle 80% of its filled states, over all its element's atoms, and its marks are the means around their 10% and 90% points. Its count includes its share of the bonds, so a formally empty shell has one too.", "Energies are from the Fermi level, and states are counted down to −12 eV, or −17 for Sn 5s, Sn 5p, Te 5s and Te 5p. A shell may have gaps between its marks, so its centre is a mean and needn't be a level. Weight in a distant band can pull a mark far out, and the centre too.", "Densities of states are of both spins, and are converged to about 5%, except beside narrow peaks and in dips. Those at the Fermi level are averaged over about 0.1 eV, so beside a steep edge they take in its tail.", "The rest of the states lies in shells that aren't named, such as most elements' outer s, or in no orbital, as between the atoms. Most metals' empty p shells aren't projected on, so their neighbours' counts and shares take in part of that weight.", "These states are calculated without spin–orbit coupling, which would split Sn 5p and Te 5p."], "values": {"filled_shells": {"Ag 4d": {"electrons_per_atom": 9.8, "centre_eV": -4.46, "lower_mark_eV": -5.2, "upper_mark_eV": -3.2}, "Sn 5s": {"electrons_per_atom": 1.6, "centre_eV": -7.06, "lower_mark_eV": -11.8, "upper_mark_eV": -2.0}, "Sn 5p": {"electrons_per_atom": 2.2, "centre_eV": null, "lower_mark_eV": null, "upper_mark_eV": -1.2}, "Te 5s": {"electrons_per_atom": 1.8, "centre_eV": -11.35, "lower_mark_eV": -12.2, "upper_mark_eV": -6.9}, "Te 5p": {"electrons_per_atom": 4.5, "centre_eV": -2.87, "lower_mark_eV": -5.5, "upper_mark_eV": -0.6}}, "states_at_the_fermi_level_per_eV_per_atom": 0.51, "mean_states_per_eV_per_atom_in_ranges_from_the_fermi_level": {"−1.5 to 0 eV": 0.57, "−0.3 to 0 eV": 0.54, "0 to 0.3 eV": 0.52, "0 to 1.5 eV": 0.28}, "shares_at_the_fermi_level_percent": {"Te 5p": 73, "Ag 4d": 13, "Sn 5p": 3, "Sn 5s": 3, "Te 5s": 2, "the rest": 6}, "states_at_the_fermi_level_per_eV_per_atom_of_its_element": {"Ag 4d": 0.17, "Sn 5s": 0.15, "Sn 5p": 0.16, "Te 5s": 0.016, "Te 5p": 0.75}}, "structure": {"cell": {"a": 9.3, "c": 5.868}, "sites": [["Ag", "8h", 0.2046, 0.3926, 0], ["Sn", "2a", 0, 0, 0], ["Te", "2b", 0, 0, 0.5], ["Te", "8h", 0.0953, 0.693, 0]], "relaxed_in": "r²SCAN+rVV10", "starting_structure": "a calculated one from the Alexandria database"}, "ground_state": {"method": "r²SCAN+rVV10", "program": "our DFT code", "energy_above_hull_meV_per_atom": 37, "magnetic_order": "none"}, "notes_on_the_results": {"notes": ["Part of Sn 5p lies far down, among the s bands, which pull its lower mark down to −11.6 eV, and can pull its centre too, which comes out at −4.74 eV, so neither is given as a value.", "Within 1.5 eV of the Fermi level the density of states, per eV and atom and averaged over about 0.1 eV, is highest (0.64) at −1.30 eV. Within 1.5 eV of the Fermi level it is lowest (0.091) at the upper end of that range."]}, "run_times": {"this_property": ["Our DFT code, r²SCAN+rVV10 single point with density of states (10 atoms, 7×7×7 k-mesh, 13×13×13 k-mesh for the density of states): 34 s on 16 vCPUs (AMD EPYC)."]}}